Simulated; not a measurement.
{"formula": "Mg3Si2O5(OH)4", "space_group": "P6_3cm", "property": "spin–orbit splittings at the band edges", "method": {"name": "r²SCAN with spin–orbit coupling", "program": "dft", "known_error": "In our tests on 11 semiconductors with no atom heavier than tellurium, r²SCAN's split-off energies were typically 5% under the measured ones (in Carrier and Wei, arXiv:cond-mat/0403409), while its gaps are usually too narrow, and its spin splittings have had only one test against measurement (Sakano et al., arXiv:1205.3005)."}, "notes": ["The bands, and so the gap, were made self-consistent with spin–orbit coupling, with no atom moved.", "The remaining notes are on the crystal's structure and ground state.", "The gap in r²SCAN+rVV10 is typically 20 to 30% too narrow, by our tests."], "values": {"r²SCAN_gap_without_the_coupling_eV": 5.09, "r²SCAN_gap_with_the_coupling_eV": 5.08, "valence_top_at": "Γ", "conduction_bottom_at": "Γ", "valence_spin_splitting_meV": 0, "valence_spin_splitting_coefficient_α_eV_Å": "under 0.05", "conduction_spin_splitting_meV": 0, "conduction_spin_splitting_coefficient_α_eV_Å": "under 0.05"}, "structure": {"cell": {"a": 5.302, "c": 14.436}, "sites": [["Mg", "6c", 0.3316, 0, 0], ["H", "2a", 0, 0, 0.1445], ["H", "6c", 0.3471, 0, 0.3665], ["Si", "4b", "1/3", "2/3", 0.1918], ["O", "2a", 0, 0, 0.0781], ["O", "4b", "1/3", "2/3", 0.0814], ["O", "6c", 0.3344, 0, 0.4329], ["O", "6c", 0.4889, 0, 0.2336]], "relaxed_in": "r²SCAN+rVV10", "starting_structure": "a measured one from the Crystallography Open Database"}, "ground_state": {"method": "r²SCAN+rVV10", "program": "dft", "energy_above_hull_meV_per_atom": 0, "magnetic_order": "none"}, "notes_on_the_results": {"notes": ["Without the coupling, neither edge is a threefold level that lies clear of the other bands, so no split-off energy is given.", "Spins at the valence edge: the band's two branches lie within 1 meV of each other. Near Γ they have no splitting that is linear in k, or one with a coefficient under 0.05 eV Å.", "Spins at the conduction edge: the band's two branches lie within 1 meV of each other. Near Γ they have no splitting that is linear in k, or one with a coefficient under 0.05 eV Å."]}, "run_times": {"this_property": ["r²SCAN single point (36 atoms, 50 k-points): 19 s on 4 vCPUs (AMD EPYC).", "r²SCAN single point (36 atoms, 147 k-points): 7 s on 16 vCPUs (AMD EPYC).", "r²SCAN single point with band energies (36 atoms, 50 k-points, bands at 38 k-points): 15 s on 16 vCPUs (AMD EPYC).", "r²SCAN single point with band energies (36 atoms, 50 k-points, bands at 3 k-points): 19 s on 4 vCPUs (AMD EPYC).", "r²SCAN+SOC single point with band energies (36 atoms, 50 k-points, with a search for the band edges over many further k-points): 65 s on 16 vCPUs (AMD EPYC).", "Together these used 26 vCPU-minutes."]}}